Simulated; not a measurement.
{"formula": "Sc3In", "space_group": "Pm-3m", "property": "dilute substitutional solute", "of": {"solute": "Sn"}, "method": {"name": "r²SCAN supercell, relaxed in a fixed cell and corrected for its strain", "program": "dft", "known_error": "In pure non-magnetic metals, plain r²SCAN missed 22 measured heats of solution by 0.13 eV on average and up to 0.5, 32 changes of volume by 0.6 Å³ and up to 3.8, with transition metals' the worst, and 18 bindings with a vacancy by 0.07 eV and up to 0.2, and all three heats at saturation were 0.3 to 0.7 eV too high; no compound was checked; no magnet was checked in this functional."}, "notes": ["One atom of Sn took the place of one of In or Sc in a ferromagnetic supercell of 48 atoms that repeats every 11.1 Å, and the atoms were relaxed in the fixed cell. Each of two unlike sites was calculated.", "The remaining notes are on the crystal's structure and ground state.", "A real form can lie above another if it is made at high pressure or temperature. DFT can also misrank two forms, as r²SCAN puts rutile above anatase, and hcp Co above bcc.", "r²SCAN can give a metal moments that are too large, or that the real one lacks, and can choose the wrong order."], "structure": {"cell": {"a": 4.525}, "sites": [["Sc", "3c", 0, 0.5, 0.5], ["In", "1a", 0, 0, 0]], "relaxed_in": "r²SCAN", "starting_structure": "a calculated one from the Materials Project"}, "values": {"replaces": "In", "heat_of_solution_from_its_element_eV": -2.02, "chemical_potential_of_the_replaced_atom_for_that_heat_from_its_element_eV": -1.46, "heat_of_solution_at_saturation_eV": 0.02, "change_of_volume_Å3_per_solute_atom": -0.8}, "ground_state": {"method": "r²SCAN", "program": "dft", "energy_above_hull_meV_per_atom": 17, "magnetic_order": "ferromagnetic"}, "notes_on_the_results": {"notes": ["Its heat of solution on In is −2.02 eV, counted from grey Sn (space group Fd-3m), so dissolving it gives off heat. That is for the growth of the host that favours the solute most, with a chemical potential, counted from the element at 0 K, of −1.46 eV for In, in equilibrium with elemental Sc. The heat would be −0.42 eV on Sc, in the growth that favours each. So those differences needn't be site preferences. The Sn prefers the site of In to that of Sc by 1.62 eV where the host is grown poorest in In, and the site of In to that of Sc by 1.51 eV where it is poorest in Sc. At saturation the heat on In is 0.02 eV, with chemical potentials, counted from the elements at 0 K, of −2.04 eV for Sn and −1.46 eV for In, in equilibrium with solid Sc₃Sn from the Materials Project. With little or no cost even then, it may dissolve far beyond the dilute limit, or form a compound that isn't listed. r²SCAN puts grey tin about 0.1 eV too low beside the metal, which raises a heat that is counted from it.", "With the Sn on In, relaxing moves the nearest atoms: 12 Sc by under 0.01 Å. The Sn stays on the site, and as nearest neighbours has 12 Sc at 3.20 Å. By the cell's stress and the host's bulk modulus, each atom of Sn would shrink the crystal by 0.8 Å³, or 3% of a mean atom's volume. The Sn has next to no moment. It changes the crystal's net moment by +0.82 μB.", "On Sc the Sn would change the volume by −1.2 Å³, and has 8 Sc at 3.13 Å and 4 In at 3.28 Å.", "No site between the atoms was calculated. Each cell was relaxed again after the Sn had been pushed 0.3 Å off its place, so that no symmetry could hold it. That gained no more than 0.02 eV. A lower form may still have been missed. Zero-point motion and the entropy of vibrations are left out.", "The remaining notes are on the crystal's structure and ground state.", "The crystal lies 17 meV per atom above another structure of this formula, a measured one (COD 2310365) in space group P6_3/mmc."]}, "run_times": {"this_property": ["Choice of a supercell: 4 s on 16 vCPUs (AMD EPYC).", "r²SCAN single point (4 atoms, 1,620 k-points, spin-polarised): 1.9 min on 4 vCPUs (Intel Xeon 6975P-C).", "r²SCAN single point, 4 runs (spin-polarised): from 30 s (4 atoms, 1,620 k-points) to 6.8 min (48 atoms, 135 k-points) on 16 vCPUs, summing to 13 min.", "r²SCAN relaxation in a fixed cell, 6 runs (48 atoms, 20 k-points, spin-polarised): from 28 s (2 steps) to 3.9 min (4 steps) on 16 vCPUs, summing to 11 min.", "Together these used 6.7 vCPU-hours.", "Its runs, timed or not, include those on the perfect crystal, but not any shared ones behind its elements' energies and its competing phases."]}}